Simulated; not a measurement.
{"formula": "Cs3ZnCl5", "space_group": "I4/mcm", "property": "band gap", "method": {"name": "HSE06, without phonons or spin–orbit coupling, but for the values that name the coupling", "program": "dft", "known_error": "In our tests on ten ionic halides to which it gave 4 to 6 eV, HSE06 was 1.1 to 2.6 eV narrower than the measured band gap."}, "structure": {"cell": {"a": 9.095, "c": 14.392}, "sites": [["Cs", "4a", 0, 0, 0.25], ["Cs", "8h", 0.161, 0.661, 0], ["Zn", "4b", 0, 0.5, 0.25], ["Cl", "4c", 0, 0, 0], ["Cl", "16l", 0.1423, 0.6423, 0.342]], "relaxed_in": "r²SCAN+rVV10", "starting_structure": "a measured one from the Crystallography Open Database"}, "values": {"band_gap_eV": 5.88, "gap_type": "direct", "valence_top_at": "Γ", "conduction_bottom_at": "Γ", "least_direct_gap_eV": 5.88, "band_gap_with_spin_orbit_eV": 5.85}, "ground_state": {"method": "r²SCAN+rVV10", "program": "dft", "energy_above_hull_meV_per_atom": 0, "band_gap_eV": 5.07, "magnetic_order": "none"}, "notes_on_the_results": {"notes": ["The gap with spin–orbit coupling is HSE06's, less the 0.03 eV that the coupling takes from the gap in r²SCAN on this structure."]}, "run_times": {"this_property": ["HSE06 single point with band energies (18 atoms, 2×2×2 k-mesh, bands at 2 k-points): 21 s on 16 vCPUs (AMD EPYC).", "r²SCAN single point, 2 runs (18 atoms): 13 s (16 k-points) and 20 s (75 k-points) on 4 vCPUs (AMD EPYC).", "r²SCAN single point with band energies (18 atoms, 16 k-points, bands at 37 k-points): 11 s on 16 vCPUs (AMD EPYC).", "r²SCAN single point with band energies (18 atoms, 16 k-points, bands at 17 k-points): 23 s on 4 vCPUs (AMD EPYC).", "r²SCAN+SOC single point with band energies (18 atoms, 16 k-points, with a search for the band edges over many further k-points): 23 s on 16 vCPUs (AMD EPYC).", "Together these used 18 vCPU-minutes.", "Of these, the runs added for a study of the band edges with spin–orbit coupling (methods run: r²SCAN, r²SCAN+SOC) used 13 vCPU-minutes.", "A calculation may also rest on runs that weren't added for it."]}}